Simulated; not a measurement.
{"formula": "CsRuIrAs2", "space_group": "I-4m2", "property": "relaxed structure and formation energy", "method": {"name": "r²SCAN", "program": "our DFT code", "known_error": "On compounds other than oxides and halides in our tests, it missed measured formation enthalpies by 0.06 eV per atom and volumes by 1.6% on average. Its competing phases and elements may have used any of our builds. Put on one zero, their energies agreed within 0.13 meV per atom in nine of ten, but about one magnetic run in fifty ended in another state."}, "notes": ["A learned potential took the relaxation's first steps, and DFT finished it. No distortion of lower symmetry was looked for, except any that an order of spins or orbitals brings, so the crystal may be unstable against one.", "The values with spin–orbit coupling rest on a further run, with no atom moved. All the others leave it out. In our tests on six compounds, our DFT code and VASP differed by 0.01 eV per atom on average in the coupling's effect on the formation energy.", "The hull is built from a list of measured and predicted phases of these elements, in the same method. Most of those were relaxed by a learned potential and then loosely by DFT, which in a few left the potential's cell as it was.", "In our tests the cohesive energies of 22 transition metals missed by 0.4 eV per atom on average, and a compound carries its elements' errors in proportion.", "The states at the Fermi level are averaged over about 0.1 eV.", "Our list of phases has no other structure of this formula, so none was compared."], "values": {"formation_energy_eV_per_atom": -0.585, "energy_above_hull_meV_per_atom": 0, "cohesive_energy_eV_per_atom": 4.55, "band_gap_eV": 0.0, "states_at_fermi_level_per_eV_per_atom": 0.22, "unenhanced_sommerfeld_coefficient_mJ_per_K2_per_mol_of_atoms": 0.52, "density_g_per_cm3": 7.86, "volume_Å3_per_atom": 24.35, "magnetic_order": "none", "formation_energy_with_spin_orbit_eV_per_atom": -0.574, "band_gap_with_spin_orbit_eV": 0.0, "states_at_fermi_level_with_spin_orbit_per_eV_per_atom": 0.24, "dimensions_of_bonding": 3, "is_polar": false, "nearest_neighbours_Å": {"Ir–As": 2.43, "Ru–As": 2.43, "Cs–As": 3.72}, "neighbours": {"Cs": "8 As at 3.72 Å [CsAs₈ cube]", "Ru": "4 As at 2.43 Å and 4 Ir at 2.87 Å [RuAs₄ tetrahedron, angles 107 to 114°]", "Ir": "4 As at 2.43 Å and 4 Ru at 2.87 Å [IrAs₄ tetrahedron, angles 107 to 114°]", "As": "2 Ru at 2.43 Å, 2 Ir at 2.43 Å and 4 Cs at 3.72 Å"}, "lowest_mixture_of_other_formulas": [{"formula": "CsIr2As2", "space_group": "I4/mmm", "share_of_atoms": 0.5, "formation_energy_eV_per_atom": -0.567, "structure_is_from": "the Materials Project"}, {"formula": "CsRu2As2", "space_group": "I4/mmm", "share_of_atoms": 0.5, "formation_energy_eV_per_atom": -0.492, "structure_is_from": "the Materials Project"}], "energy_above_that_mixture_meV_per_atom": -56}, "structure": {"cell": {"a": 4.065, "c": 14.739}, "sites": [["Cs", "2a", 0, 0, 0], ["Ru", "2c", 0, 0.5, 0.25], ["Ir", "2d", 0, 0.5, 0.75], ["As", "4e", 0, 0, 0.3399]], "relaxed_in": "r²SCAN", "before_relaxation": {"source": "a calculated one from the Open Quantum Materials Database", "space_group": "I-4m2", "cell": {"a": 4.097, "c": 14.804}, "sites": [["Cs", "2a", 0, 0, 0], ["Ru", "2c", 0, 0.5, 0.25], ["Ir", "2d", 0, 0.5, 0.75], ["As", "4e", 0, 0, 0.3407]]}}, "notes_on_the_results": {"notes": ["Through its 4 As, Ru shares edges with 4 Ir, and corners with 4 Ru (Ru–As–Ru 114°). Through its 4 As, Ir shares edges with 4 Ru, and corners with 4 Ir (Ir–As–Ir 114°). That count leaves out Cs.", "The formation energy is relative to bcc Cs, hcp Ru, fcc Ir and black As (not its usual form).", "The relaxed crystal is itself among the listed phases, one from OQMD.", "No lower state came from starting with parallel spins.", "Its electrons could fill whole bands, but these overlap the next by at least 1.14 eV."]}, "run_times": {"relaxation_and_ground_state": ["The learned potential PET-MAD, first guess at the structure, which DFT may not use (5 atoms): 16 s on 4 vCPUs (Intel Xeon).", "Our DFT code, r²SCAN single point, 5 runs (5 atoms): from 12 s (243 k-points, light settings) to 27 s (800 k-points) on 4 vCPUs (Intel Xeon), summing to 92 s.", "Our DFT code, r²SCAN relaxation (5 atoms, 400 k-points, 6 steps): 18 s on 4 vCPUs (Intel Xeon).", "Our DFT code, r²SCAN single point with band energies (5 atoms, 400 k-points, bands at 172 k-points): 47 s on 4 vCPUs (Intel Xeon).", "Our DFT code, r²SCAN single point with density of states (5 atoms, 147 k-points, 1,176-point k-mesh for the density of states): 25 s on 4 vCPUs (Intel Xeon).", "Our DFT code, r²SCAN+SOC single point with density of states (5 atoms, 147 k-points, 1,176-point k-mesh for the density of states): 15 s on 16 vCPUs (Intel Xeon).", "Together these used 17 vCPU-minutes."]}}